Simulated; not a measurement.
{"formula": "NiRhPd", "space_group": "I4mm", "property": "magnetocrystalline anisotropy and orbital moments", "method": {"name": "r²SCAN with spin–orbit coupling, in the projected form, by second variation, summed by tetrahedra", "program": "dft", "known_error": "On 20 ferromagnetic metals in our tests, given their measured structures and orders, it had the measured easy direction for 16 and the anisotropy constant within a factor of two for 10, but another order can reverse its sign. r²SCAN has no unique form for spins that can tilt. On 60 random magnets with small cells, in the DFT code but with smearing, older PAW data and coarser k-meshes, the spin–orbit part in its multicollinear form, which we trust less, differed from the projected form's by a median of 21%, and had the other sign for 6. In the projected form, second variation came within 10% of self-consistent runs for 56 of the 58 of those that had both."}, "notes": ["The anisotropy field is 2K/M, the magnetic hardness is √(K/μ₀M²), and the bound on the energy product is for a coercivity as large as that field.", "The anisotropy is for 0 K, and includes the dipolar energy. We haven't tested the orbital moments against measurements.", "The remaining notes are on the crystal's structure and ground state.", "r²SCAN can give a metal moments that are too large, or that the real one lacks, and can choose the wrong order."], "caution": "The crystal's structure or ground state is in some doubt; see the notes after the results.", "structure": {"cell": {"a": 2.685, "c": 11.058}, "sites": [["Ni", "2a", 0, 0, 0], ["Rh", "2a", 0, 0, 0.3479], ["Pd", "2a", 0, 0, 0.6645]], "relaxed_in": "r²SCAN", "starting_structure": "a calculated one from the Alexandria database"}, "values": {"anisotropy_constant_MJ_per_m3": 1.52, "anisotropy_energy_meV_per_magnetic_atom": 0.19, "easy_axis": "c", "direction_is_clear_of_the_k_point_error": true, "anisotropy_field_T": 6.1, "magnetic_hardness_parameter": 2.2, "bound_on_the_energy_product_kJ_per_m3": 79, "spin_magnetisation_T": 0.63, "orbital_moments_μB": {"spins along c": {"Ni": 0.076, "Rh": 0.063, "Pd": 0.034}, "spins along a": {"Ni": 0.067, "Rh": 0.073, "Pd": 0.029}}}, "ground_state": {"method": "r²SCAN", "program": "dft", "energy_above_hull_meV_per_atom": 38, "magnetic_order": "ferromagnetic"}, "notes_on_the_results": {"notes": ["Spin–orbit coupling is added to the collinear state by second variation. In r²SCAN the spin moments within atomic spheres are Ni 1.03, Rh 0.91, Pd 0.32 μB. The magnetic atoms are taken to be those of Ni and Rh.", "The easy axis is c. Spins at right angles to it, along a, cost 0.190 meV per magnetic atom more, so K = 1.52 MJ/m³, to within about 0.16 from the k-points and how they are summed.", "In meV per magnetic atom, the energy along a less that along c is made of +0.190 from spin–orbit coupling in second variation with smearing, +0.002 from removing the smearing and −0.003 from the dipolar fields between the atoms (without a sample's shape). Half the change in each element's spin–orbit energy is Ni +0.038, Rh +0.324, Pd −0.185. That splits what two elements cause together equally between them, and would add up to the first part if second order were exact.", "Orbital moments are means over a site's atoms, projected on orthogonalised (Löwdin) atomic orbitals, in second variation, and positive where parallel to the atom's spin.", "The dipolar part is summed over the spin density of the run without spin–orbit coupling. It leaves out each atom's field on itself, taking an atom to be all the points that lie nearest to it. With touching spheres as the atoms, it would be −0.002 meV per magnetic atom, in place of −0.003.", "In its projected form, r²SCAN sees the spin density only along the direction that is being tested, so a tilt of the spins away from that direction has no exchange field.", "The finest k-mesh has 30,375 points. The directions' energies are summed on it by tetrahedra, which have no smearing but converge more slowly with the k-mesh. The density, the spin and orbital moments and the elements' shares have a Gaussian smearing of 0.1 eV. The PAW data and the cutoff, of 528 eV, are the defaults of the DFT code.", "The remaining notes are on the crystal's structure and ground state.", "The ground state leaves out spin–orbit coupling, which is strong on Rh, and can change or remove the moments, and with them the order and any gap."]}, "run_times": {"this_property": ["r²SCAN single point (3 atoms, 1,125 k-points, spin-polarised): 10 s on 4 vCPUs (Intel Xeon).", "NumPy and SciPy, dipolar sum over the spin density: 1 s on 4 vCPUs (Intel Xeon).", "r²SCAN single point with force-theorem magnetic anisotropy, continued from the converged state, 2 runs (3 atoms, 1,125 k-points, spin-polarised): 68 s (9,000-point k-mesh for the non-self-consistent bands) and 2.8 min (30,375-point k-mesh for the non-self-consistent bands) on 4 vCPUs (Intel Xeon).", "Together these used 16 vCPU-minutes."]}}